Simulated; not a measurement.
{"material": "amorphous Al₇₉B₂₁ oxide", "nominal_atomic_percent": {"Al": 31.6, "B": 8.4, "O": 60.0}, "how_its_cells_were_made": "The learned potential PET-MAD-S 1.6 cooled 6 melts of about 100 atoms (starting temperature 3400 to 4000 K) at 93 to 110 K/ps, with its pressure corrected to DFT's, to 45% of their starting temperature, and then to 300 K in a few ps. VASP, in r²SCAN+rVV10 without spin, then relaxed each glass's atoms and volume at 0 K. Springs kept the hot anions from pairing. So fast a quench leaves more disorder than a real glass has, and the composition may really crystallise or unmix.", "cell": "Number 6 of 6. One cell's values scatter about the glass's.", "atoms_in_the_cell": {"Al": 32, "B": 8, "O": 60}, "structure": {"method": "A learned potential's quench, last relaxed in r²SCAN+rVV10 by our DFT code.", "cubic_cell_side_angstrom": 10.098, "positions_angstrom": {"Al": [[1.06, 8.95, 6.02], [7.93, 0.91, 6.03], [6.07, 4.19, 9.12], [9.75, 4.54, 4.2], [1.82, 3.04, 3.29], [0.69, 3.3, 0.04], [3.16, 1.74, 6.33], [6.7, 3.23, 4.04], [0.77, 8.79, 3.09], [0.35, 2.79, 6.98], [10.03, 0.44, 8.23], [6.65, 5.33, 6.12], [4.51, 1.35, 9.56], [6.52, 8.21, 7.1], [0.79, 7.62, 0.71], [3.26, 5.8, 9.17], [8.48, 7.73, 5.13], [7.4, 5.97, 2.81], [4.03, 8.26, 0.63], [5.9, 2.33, 1.43], [2.33, 6.11, 3.04], [0.76, 7.46, 8.17], [7.13, 0.19, 9.13], [3.24, 3.78, 0.77], [9.33, 0.37, 1.04], [8.47, 3.46, 1.35], [8.59, 5.95, 9.86], [3.61, 7.06, 6.16], [6.31, 7.23, 10.04], [5.85, 2.4, 6.95], [6.45, 8.78, 2.73], [5.39, 9.69, 5.16]], "B": [[2.19, 0.52, 4.17], [9.86, 1.42, 3.94], [4.12, 4.7, 6.54], [3.53, 8.2, 3.45], [9.78, 5.47, 6.36], [4.86, 4.78, 2.65], [2.64, 0.12, 8.99], [7.59, 0.8, 3.16]], "O": [[0.9, 7.04, 2.4], [9.52, 6.14, 5.14], [9.4, 4.45, 0.14], [2.13, 0.22, 5.6], [3.49, 4.83, 2.34], [7.05, 1.05, 7.6], [9.57, 1.24, 6.64], [0.06, 2.73, 3.9], [7.43, 6.88, 6.41], [4.28, 3.38, 6.37], [3.57, 9.81, 9.97], [2.07, 4.45, 9.68], [2.5, 9.3, 3.47], [5.72, 8.42, 1.2], [7.34, 2.18, 2.65], [2.08, 7.76, 6.83], [1.83, 2.82, 6.22], [7.28, 9.29, 5.82], [4.89, 5.62, 5.8], [5.28, 2.59, 8.63], [0.08, 5.95, 7.51], [1.75, 3.03, 1.53], [9.59, 4.11, 6.1], [6.98, 5.84, 9.07], [4.18, 2.29, 0.93], [4.83, 8.66, 3.77], [6.74, 8.58, 8.78], [4.91, 8.31, 6.4], [6.91, 2.28, 5.45], [8.82, 0.15, 9.49], [5.65, 5.83, 2.59], [4.51, 4.7, 9.9], [9.54, 2.09, 1.12], [3.05, 7.1, 4.39], [7.68, 6.65, 1.15], [4.55, 7.13, 9.49], [9.67, 7.31, 9.6], [3.31, 5.52, 7.35], [2.83, 1.73, 3.92], [2.03, 7.17, 9.6], [8.7, 4.65, 2.71], [0.74, 0.56, 3.57], [7.53, 7.58, 3.62], [8.02, 9.97, 2.14], [0.41, 2.29, 8.68], [6.37, 0.27, 3.66], [0.45, 9.24, 1.39], [4.77, 0.98, 6.05], [10.06, 8.55, 4.67], [5.33, 3.49, 2.95], [6.62, 4.09, 7.34], [6.88, 3.54, 0.56], [6.11, 0.88, 0.28], [1.38, 9.79, 8.94], [7.18, 4.83, 4.53], [3.35, 7.59, 2.12], [3.2, 1.11, 8.23], [8.61, 0.91, 4.24], [9.94, 8.86, 7.31], [1.42, 4.74, 3.78]]}}, "density": {"method": "The volume that VASP's r²SCAN+rVV10 gave after the learned potential's quench.", "known_error": "It was 4% from the measured density (root mean square) in 45 oxide glasses and dense films.", "g_per_cm3": 3.08}, "thermal_conductivity": {"method": "Calculated by the harmonic theory of Allen and Feldman, in r²SCAN+rVV10 without spin, by our plane-wave PAW DFT code. That relaxed the cell's atoms again at its volume, to 0.003 eV/Å, and found its force constants by perturbation theory, at 500 eV and Γ. They were interpolated to 4×4×4 wavevectors, with the long-ranged forces of the Born charges. A mode's diffusivity sums its couplings to the others by the heat flux, and we gave that sum's delta function a Gaussian's standard deviation of 1.6 meV, which is four spacings of the lower half of the modes. The modes have Bose–Einstein statistics, and the structure is frozen at every temperature. Anharmonicity, the long free paths of sound waves, any electrons' heat and a film's interfaces are left out.", "known_error": "It usually reads low, and it failed its check on films. For about 55 bulk oxide glasses at room temperature, it gave a median 0.8 of the measured value, and 0.65 to 1.1 for eight in ten. About a quarter of those were measured as diffusivities, which we multiplied by our own heat capacities. For 19 oxide and nitride films the median was 0.8 too, but that range was 0.5 to 1.6, and it predicted the changes between one laboratory's films no better than assuming none. In–Zn and In–Ga–Zn oxides read 0.45 to 0.75, and no oxide of Hf or Zr could be checked. Other temperatures are nearly unchecked, and the cold values can be much lower still, as Si₃N₄'s was at 100 K.", "cautions": ["Some of these results are doubtful; see the notes after them."], "at_300_k_w_per_m_k": 1.42, "along_x_y_and_z_at_300_k_w_per_m_k": [1.42, 1.46, 1.39], "by_temperature_w_per_m_k": {"100 K": 0.544, "150 K": 0.858, "200 K": 1.1, "250 K": 1.29, "300 K": 1.42, "400 K": 1.6, "500 K": 1.71, "600 K": 1.77}, "notes_on_the_results": {"cautions": ["In this cell, halving or doubling the Gaussian changes the value at 100 K by 11%."]}}, "dielectric_response": {"method": "Perturbation theory in r²SCAN+rVV10 by our DFT code, on a shifted 2×2×2 mesh, with the ions' part from the harmonic modes at Γ. One soft mode can dominate that part in a cell.", "known_error": "These weren't themselves checked against measurements. In 356 oxide cells both constants were a median 2% above those of a method in VASP, whose static constant erred by about 25% against measured oxides. That one was 1.6 to 1.8 times too high for five of nine films with much La or Zr, and only 0.4 to 0.6 of the four highest measured constants, those of Nb₂O₅, SrTa₂O₆, LaLuO₃ and a bismuth borate.", "electronic_dielectric_constant": 2.77, "static_dielectric_constant": 7.47, "mean_born_charges_e": {"Al": 2.8, "B": 2.24, "O": -1.79}}, "run_times": ["r²SCAN+rVV10 relaxation, perturbation theory with a field and Allen–Feldman sums in our DFT code (100 atoms): 733 s on 16 vCPUs (AMD EPYC)."]}